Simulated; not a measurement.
{"formula": "PaHCl2", "space_group": "R3m", "property": "one free layer's structure and bands, and the energy to peel it off the crystal", "method": {"name": "r²SCAN+rVV10", "program": "dft", "known_error": "Layers with moments or a Hubbard U are all but untested against measurement, and in our tests of r²SCAN+rVV10 on others its exfoliation energies lay within the wide scatter of measurements for three crystals and 35% under the one measurement for a fourth, and of gapless layers only graphene has been compared, whose work function it put 0.3 eV too low."}, "notes": ["The layer's values leave out spin–orbit coupling.", "The free layer keeps the order of spins that it has within the crystal, and no other was tried.", "Without a Hubbard U, r²SCAN can turn an insulating oxide or halide with moments into a metal, so the real layer may have a gap.", "With f moments and little or no gap, the free layer can settle with other f orbitals filled than the crystal has, which isn't checked directly, and which probably made an exfoliation energy about 75% too large in one test.", "The shortest contact between the crystal's layers is Cl–Cl.", "The layer was relaxed with about 14 Å of vacuum between its images, keeping its symmetry, and wasn't tested for distortions or unstable vibrations. Its cell is converged to about 0.3% by its stress, with any steps made between relaxations in fixed cells.", "The space group and the ground state are the bulk crystal's, as are the sizes of the errors in the later notes, though their warnings about the method hold for the layer too.", "The remaining notes are on the crystal's structure and ground state.", "Few compounds of Pa have been made, so a missing competing phase is likelier than usual.", "A partly filled 5f shell has several states in r²SCAN, and a calculation can end in one that is up to 0.1 eV per atom above the lowest, with another gap and another ranking of the magnetic orders. In our tests, r²SCAN's volumes for metals with moments on uranium, plutonium or americium ran from 6% too small to 15% too large.", "The ground state's moments on protactinium are the spins alone, without the orbital moments that spin–orbit coupling brings. The real moments on protactinium, and their order, may be quite different, and in many such metals they vanish.", "DFT can miss strong correlation in the 5f bands of protactinium, so the real states at the Fermi level may be quite different.", "Without a U, r²SCAN+rVV10 can turn an insulating oxide or halide with moments into a metal.", "r²SCAN+rVV10 can give a metal moments that are too large, or that the real one lacks, and can choose the wrong order."], "caution": "The crystal's structure or ground state is in some doubt; see the notes after the results.", "structure": {"free_layer": {"layer_group_in_its_standard_setting": "p-6m2", "cell": {"a": 3.798, "b": 3.798, "gamma": 120.0}, "columns": ["element", "x", "y", "height_Å", "moment_within_its_sphere_μB"], "atoms": [["Pa", 0.0, 0.0, 0.0, 1.16], ["H", 0.3333, 0.6667, 0.0, 0.04], ["Cl", 0.6667, 0.3333, -1.883, 0.01], ["Cl", 0.6667, 0.3333, 1.883, 0.01]], "relaxed_in": "r²SCAN+rVV10"}, "bulk_crystal": {"cell": {"a": 3.798, "c": 19.988}, "sites": [["Pa", "3a", 0, 0, 0], ["H", "3a", 0, 0, 0.3334], ["Cl", "3a", 0, 0, 0.5727], ["Cl", "3a", 0, 0, 0.7606]], "relaxed_in": "r²SCAN+rVV10", "starting_structure": "a calculated one from the Alexandria database"}}, "values": {"exfoliation_energy_meV_per_Å2": 14.3, "exfoliation_energy_meV_per_atom": 45, "layer_band_gap_eV": 0.0, "layer_gap_of_one_spin_eV": 5.24, "layer_work_function_eV": 3.73, "layer_magnetic_order": "ferromagnetic", "layer_net_moment_μB_per_formula_unit": 2.0, "layer_thickness_between_outermost_nuclei_Å": 3.77, "layer_strain_when_freed_percent": 0.0, "layer_spacing_in_the_crystal_Å": 6.66, "shortest_contact_between_layers_Å": 3.64}, "ground_state": {"method": "r²SCAN+rVV10", "program": "dft", "energy_above_hull_meV_per_atom": 0, "magnetic_order": "ferromagnetic", "kind_of_order_is_decided_in_this_method": false}, "notes_on_the_results": {"notes": ["The layer's bands touch or nearly do, so in this method any gap is under 0.05 eV.", "Those are one spin's bands, and the other spin has a gap.", "The remaining notes are on the crystal's structure and ground state.", "The crystal's relaxation began in space group Cm with 4 atoms in the primitive cell, and ended within 0.03 Å of the higher symmetry of space group R3m.", "The magnetic order is undecided, since the lowest states are too close to rank with confidence."]}, "run_times": {"this_property": ["r²SCAN+rVV10 single point, 2 runs (4 atoms, 2,250 k-points, spin-polarised): 22 to 49 s each on 16 vCPUs (AMD EPYC).", "r²SCAN+rVV10 single point, 2 runs (4 atoms, 225 k-points, spin-polarised, cell with vacuum): 16 to 17 s each on 4 vCPUs (AMD EPYC).", "r²SCAN+rVV10 relaxation in a fixed cell, 2 runs (4 atoms, 225 k-points, spin-polarised, cell with vacuum, 3 steps): 10 to 11 s each on 16 vCPUs (AMD EPYC).", "r²SCAN+rVV10 single point with band energies, 2 runs (4 atoms, 225 k-points, spin-polarised, cell with vacuum): 16 s (bands at 115 k-points) and 20 s (bands at 313 k-points) on 16 vCPUs (AMD EPYC).", "r²SCAN+rVV10 single point with band energies, 3 runs (4 atoms, 225 k-points, spin-polarised, cell with vacuum): from 12 s (bands at 19 k-points) to 30 s (bands at 55 k-points) on 4 vCPUs (AMD EPYC), summing to 59 s.", "Together these used 40 vCPU-minutes."]}}